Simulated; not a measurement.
{"formula": "La3MgGa2", "space_group": "P4/mmm", "property": "electric field gradients and quadrupole couplings", "method": {"name": "r²SCAN", "program": "dft", "known_error": "In our tests on 74 crystals, 83 quadrupole couplings of various elements lay typically 10% from the measured ones, and within 25% four times in five, though small ones can be far off."}, "notes": ["The gradients are for atoms at rest. Vzz is the tensor's principal value of largest size. A coupling is the size of eQVzz/h, for the isotope's tabulated quadrupole moment Q (Stone, IAEA, INDC(NDS)-0833, 2021). A site's number counts its element's sites in the structure's order."], "caution": "Some of these results are doubtful; see the notes after them.", "structure": {"cell": {"a": 3.792, "c": 11.855}, "sites": [["La", "1a", 0, 0, 0], ["La", "2g", 0, 0, 0.3139], ["Mg", "1d", 0.5, 0.5, 0.5], ["Ga", "2h", 0.5, 0.5, 0.1652]], "relaxed_in": "r²SCAN", "starting_structure": "a calculated one from the Alexandria database"}, "values": {"sites": {"La1": {"Vzz_1e21_V_per_m2": -1.35, "asymmetry": 0.0, "isotope": "139La", "quadrupole_coupling_size_MHz": 6.7, "highest_NQR_line_MHz": 1.44}, "La2": {"Vzz_1e21_V_per_m2": -2.17, "asymmetry": 0.0, "isotope": "139La", "quadrupole_coupling_size_MHz": 10.8, "highest_NQR_line_MHz": 2.32}, "Mg": {"Vzz_1e21_V_per_m2": 0.7, "asymmetry": 0.0, "isotope": "25Mg", "quadrupole_coupling_size_MHz": 3.34, "highest_NQR_line_MHz": 1.0}, "Ga": {"Vzz_1e21_V_per_m2": -2.94, "asymmetry": 0.0, "Vzz_axis": "along c", "isotope": "69Ga", "quadrupole_coupling_size_MHz": 12.2, "highest_NQR_line_MHz": 6.08}}}, "ground_state": {"method": "r²SCAN", "program": "dft", "energy_above_hull_meV_per_atom": 71, "magnetic_order": "none"}, "notes_on_the_results": {"notes": ["By Löwdin's projections, Ga's p orbital along the axis of Vzz holds 0.82 electrons, and the two across it 0.69 each on average. These counts move charge from anions to cations, so they compare only between sites with like neighbours, and to about 0.03 electron. In our tests an imbalance of under 0.2 electron followed the gradient poorly.", "At La1, La2 and Mg, a coarser mesh of k-points may change the gradient by up to a quarter, or by 0.04 × 10²¹ V/m² where it is small.", "The remaining notes are on the crystal's structure and ground state.", "Another structure of this formula, one from Alexandria in space group P-3m1, lies 10 meV per atom below the crystal."]}, "run_times": {"this_property": ["r²SCAN single point with electric field gradients (6 atoms, 2,250 k-points): 12 s on 16 vCPUs (AMD EPYC).", "r²SCAN single point with electric field gradients (6 atoms, 1,152 k-points): 21 s on 4 vCPUs (Intel Xeon).", "r²SCAN single point (6 atoms, 486 k-points): 17 s on 4 vCPUs (Intel Xeon).", "Together these used 5.7 vCPU-minutes."]}}